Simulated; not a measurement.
{"formula": "SnO", "space_group": "P4/nmm", "property": "dilute substitutional solute", "of": {"solute": "In"}, "method": {"name": "r²SCAN+rVV10 supercell, relaxed in a fixed cell and corrected for its strain", "program": "dft", "known_error": "In pure non-magnetic metals, plain r²SCAN missed 22 measured heats of solution by 0.13 eV on average and up to 0.5, 32 changes of volume by 0.6 Å³ and up to 3.8, with transition metals' the worst, and 18 bindings with a vacancy by 0.07 eV and up to 0.2, and all three heats at saturation were 0.3 to 0.7 eV too high; no compound was checked."}, "notes": ["One atom of In took the place of one of Sn or O in a supercell of 64 atoms that repeats every 10.7 Å, and the atoms were relaxed in the fixed cell. Each of two unlike sites was calculated.", "No site between the atoms was calculated. Each relaxation kept its starting symmetry, so a lower form with less would have been missed. Zero-point motion and the entropy of vibrations are left out.", "The values leave out spin–orbit coupling."], "caution": "Some of these results are doubtful; see the notes after them.", "structure": {"origin_choice": 2, "cell": {"a": 3.794, "c": 4.767}, "sites": [["Sn", "2c", 0.25, 0.25, 0.2403], ["O", "2a", 0.75, 0.25, 0]], "relaxed_in": "r²SCAN+rVV10", "starting_structure": "a measured one from the Crystallography Open Database"}, "values": {"replaces": "Sn", "heat_of_solution_from_its_element_eV": 0.07, "chemical_potential_of_the_replaced_atom_for_that_heat_from_its_element_eV": 0.0, "heat_of_solution_at_saturation_eV": 0.45, "change_of_volume_Å3_per_solute_atom": -5.9, "strongest_binding_with_a_neighbouring_vacancy_eV": null}, "ground_state": {"method": "r²SCAN+rVV10", "program": "dft", "energy_above_hull_meV_per_atom": 39, "magnetic_order": "none"}, "notes_on_the_results": {"notes": ["With a vacancy of Sn at 3.65 Å, a check fails. The electrons or holes that it frees crowd the bands of so small a supercell, which can make its energy far too high. So any figure below for the binding energy is only as calculated, and doesn't count as a value.", "Its heat of solution on Sn is 0.07 eV, counted from fcc In (space group Fm-3m). That is for the growth of the host that favours the solute most, with a chemical potential, counted from the element at 0 K, of 0.00 eV for Sn, in equilibrium with solid SnO₂ from the Materials Project. It would be 4.89 eV on O, in the growth that favours each. At saturation the heat on Sn is 0.45 eV, with chemical potentials, counted from the elements at 0 K, of −0.38 eV for In and 0.00 eV for Sn, in equilibrium with elemental Sn and solid In₂O₃ from the Materials Project. The higher that is, the less dissolves. The host lies 39 meV per atom above its competing phases, which set the chemical potentials. Its own atoms' are on average that much higher, and one element's may be several times that, which would shift the heats.", "Relaxing moves the nearest atoms: 4 O by 0.04 Å outwards on average. By the cell's stress and the host's bulk modulus, each atom of In would shrink the crystal by 5.9 Å³, or 34% of a mean atom's volume. No moment was put on the solute.", "Its binding energy with a vacancy of O at 2.22 Å is 0.14 eV, so they attract. There the In, which is on Sn, moves 0.06 Å away from the empty site. With other neighbours it is −0.23 eV for Sn at 3.65 Å, −0.37 eV for Sn at 3.79 Å and −0.42 eV for Sn at 3.53 Å. Each is counted from the solute and the vacancy in cells of their own, with every cell corrected for its strain. A lone vacancy takes 1.37 eV on O and 1.63 eV on Sn, in the growth for which the heat of solution is given.", "Only the neutral solute was calculated. The host's bands only touch or overlap slightly, so the real crystal may have a gap, and a charged solute may then cost less.", "The remaining notes are on the crystal's structure and ground state.", "Only estimates put some other structures of this formula higher, so one may still be lower. They rest partly on a stored DFT result in the DFT code's r²SCAN+rVV10, and partly on structures that a learned potential relaxed, and DFT didn't.", "The ground state's bands, in r²SCAN+rVV10, touch or overlap only slightly, and that functional can close a real gap."]}, "run_times": {"this_property": ["Choice of a supercell: 3 s on 16 vCPUs (AMD EPYC).", "r²SCAN+rVV10 single point, 3 runs (4 atoms, 576 k-points): 5 s each on 4 vCPUs, summing to 15 s.", "r²SCAN+rVV10 single point, 16 runs: from 34 s (63 atoms, 16 k-points, spin-polarised) to 2.6 min (63 atoms, 36 k-points, spin-polarised) on 16 vCPUs, summing to 16 min.", "r²SCAN+rVV10 relaxation in a fixed cell, 17 runs (16 k-points): from 28 s (64 atoms, 4 steps) to 2.2 min (63 atoms, spin-polarised, 6 steps) on 16 vCPUs (AMD EPYC), summing to 15 min.", "Together these used 8.4 vCPU-hours.", "Its runs, timed or not, include those on the perfect crystal, but not any shared ones behind its elements' energies and its competing phases."]}}